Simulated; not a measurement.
{"formula": "LaFe3(BO3)4", "space_group": "R32", "property": "surface energy and band edges", "of": {"face": "(1 1 -2 3)", "terminations": ["O, with 2 O at 0.15 Å and LaO at 0.32 Å beneath it as cut", "3 O, with B at 0.35 Å beneath it as cut"]}, "method": {"name": "r²SCAN+U (U = 2.5 eV on Fe) on a slab, with HSE06 for the band edges that are marked so", "program": "dft", "known_error": "Magnets with a gap are untested, and on ten faces of other crystals ionisation energies were on average 0.8 eV too low in r²SCAN and 0.4 eV off in HSE06, and up to 1.7 and 1.1 too low. No slab in those tests had a U."}, "notes": ["The slab was started in the crystal's magnetic order, and no other was tried at the face.", "The band edges are the crystal's own, and leave out the face's states in the gap, which either side may hold.", "The moments are sizes, for each element's outermost atoms, however deep those lie. Each is within a sphere whose radius is about 0.4 of its atom's shortest bond, so a change in that bond at the face changes the value by that alone.", "The cut breaks 9.9 Fe–O (1.96 to 2.07 Å) and 3.3 La–O (2.44 Å) bonds per nm², for the two new faces together.", "The slab's two sides differ, so its energy and stress are their means, and any pair of numbers is in the order of the terminations.", "With a U, the d or f electrons at a face may have several states, and no other was sought.", "The slab is bare and stoichiometric. A learned potential (PET-OMat) chose its cut and starting positions, from which r²SCAN+U relaxed it, with its middle held. A reconstruction may have been missed.", "The remaining notes are on the crystal's structure and ground state.", "In our tests on oxides, the gap in r²SCAN with a U missed measured ones by 0.5 eV on average, and was about as often too wide as too narrow.", "r²SCAN+U can choose the wrong magnetic order, or give one to a crystal that really has none."], "caution": "Some of these results are doubtful; see the notes after them.", "values": {"mean_surface_energy_J_per_m2": 1.01, "ionisation_energy_eV": [6.68, 6.71], "electron_affinity_eV": [4.07, 4.1], "ionisation_energy_hse06_eV": [7.47, 7.48], "electron_affinity_hse06_eV": [3.77, 3.79], "filled_surface_states_above_valence_top_eV": 0.56, "empty_surface_states_below_conduction_bottom_eV": 0.59, "mean_tensile_surface_stress_averaged_over_directions_N_per_m": 1.1, "outer_atoms_move_out_from_slab_middle_A": [{"O": 0.15}, {"O": -0.15}], "moment_within_spheres_of_topmost_atoms_μB": [{"Fe": 3.8}, {"Fe": 3.79}], "their_moment_within_spheres_in_the_crystal_μB": [{"Fe": 4.03}, {"Fe": 4.03}]}, "structure": {"cell": {"a": 9.643, "c": 7.686}, "sites": [["La", "3a", 0, 0, 0], ["Fe", "9d", 0.5507, 0, 0], ["B", "3b", 0, 0, 0.5], ["B", "9e", 0.4458, 0, 0.5], ["O", "9e", 0.5891, 0, 0.5], ["O", "9e", 0.8565, 0, 0.5], ["O", "18f", 0.026, 0.2163, 0.1879]], "relaxed_in": "r²SCAN+U (U = 2.5 eV on Fe)", "starting_structure": "a measured one from the Crystallography Open Database", "slab": {"atoms": 320, "thickness_A": 18.1, "surface_cell": {"a": 12.26, "b": 15.6, "gamma": 72.6}}}, "ground_state": {"method": "r²SCAN+U", "program": "dft", "energy_above_hull_meV_per_atom": 15, "magnetic_order": "antiferromagnetic"}, "notes_on_the_results": {"notes": ["The surface stress isn't converged with thickness: a thinner slab gives 1.4 N/m.", "Another cut of this face gives 0.98 J/m², as the mean of its two sides."]}, "run_times": {"this_property": ["The learned potential PET-OMat, first guess at the structure, which DFT may not use (40 atoms): 11 s on 4 vCPUs (AMD EPYC).", "The learned potential PET-OMat, screening and relaxations of candidate slabs, 5 runs: from 9 s (at most 96 atoms) to 13 min (at most 200 atoms, 8 faces) on 16 vCPUs, summing to 28 min.", "r²SCAN+U single point, 18 runs (spin-polarised): from 13 s (40 atoms, 45 k-points) to 8.4 min (320 atoms, 4 k-points, cell with vacuum) on 16 vCPUs, summing to 43 min.", "r²SCAN+U relaxation in a fixed cell, 6 runs (spin-polarised, cell with vacuum): from 62 s (120 atoms, 4 k-points, 7 steps) to 16 min (200 atoms, 4 k-points, 9 steps) on 16 vCPUs, summing to 32 min.", "r²SCAN+U relaxation in a fixed cell, 2 runs (320 atoms, 4 k-points, spin-polarised, cell with vacuum): 6.0 min (6 steps) and 6.2 min (7 steps) on 32 vCPUs (AMD EPYC).", "r²SCAN+U single point with band energies, 4 runs (spin-polarised): from 10 s (40 atoms, 3×3×3 k-mesh, bands at 1 k-point) to 17 min (320 atoms, 4 k-points, bands at 14 k-points, cell with vacuum) on 16 vCPUs, summing to 39 min.", "r²SCAN+U single point with band energies (320 atoms, 4 k-points, bands at 14 k-points, spin-polarised, cell with vacuum): 35 min on 32 vCPUs (Intel Xeon).", "HSE06 single point with band energies (40 atoms, 3×3×3 k-mesh, bands at 2 k-points, spin-polarised): 92 s on 16 vCPUs (Intel Xeon).", "HSE06 single point, 4 runs (spin-polarised, cell with vacuum): from 1.8 min (80 atoms, 4 k-points) to 4.8 min (120 atoms, 2 k-points) on 16 vCPUs, summing to 13 min.", "Together these used 67 vCPU-hours.", "These runs were for 4 cuts of its faces together."]}}